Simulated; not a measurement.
{"formula": "Pb6In10S21", "space_group": "C2/m", "property": "orbital make-up of the electronic states", "method": {"name": "r²SCAN, with Löwdin's projections of the states", "program": "our DFT code", "known_error": "In our tests on 61 crystals, our DFT code and VASP agreed within 0.05 eV on a centre and 1 point on a share nine times in ten, but another choice of orbitals often changes a share by 10 to 60% of itself, and typically moves a centre by 0.1 eV, or by 0.3 for an early metal's d and 0.7 for a metal's p."}, "notes": ["Our DFT code projects the states on free atoms' orbitals, made orthogonal by Löwdin's method, and our own script averages over energy, so counts and shares are approximate.", "A shell's centre is the mean energy of the middle 80% of its filled states, over all its element's atoms, and its marks are the means around their 10% and 90% points. Its count includes its share of the bonds, so a formally empty shell has one too.", "Energies are from the valence-band top, and states are counted down to −17 eV. A shell may have gaps between its marks, so its centre is a mean and needn't be a level. Weight in a distant band can pull a mark far out, and the centre too.", "The shares of the highest filled and the lowest empty state are means over any states that are degenerate with them. Those within 0.3 eV can differ, since a flatter band nearby can outweigh that state.", "The rest of the states lies in shells that aren't named, such as most elements' outer s, or in no orbital, as between the atoms.", "These states are calculated without spin–orbit coupling, which would split In 5p and Pb 6p."], "caution": "The crystal's structure or ground state is in some doubt; see the notes after the results.", "values": {"filled_shells": {"Pb 6s": {"electrons_per_atom": 1.9, "centre_eV": -6.93, "lower_mark_eV": -9.0, "upper_mark_eV": -1.5}, "Pb 6p": {"electrons_per_atom": 1.5, "centre_eV": null, "lower_mark_eV": null, "upper_mark_eV": -1.2}, "In 5s": {"electrons_per_atom": 0.9, "centre_eV": -6.08, "lower_mark_eV": -12.8, "upper_mark_eV": -3.6}, "In 5p": {"electrons_per_atom": 1.5, "centre_eV": null, "lower_mark_eV": null, "upper_mark_eV": -1.8}, "S 3p": {"electrons_per_atom": 4.7, "centre_eV": -2.34, "lower_mark_eV": -5.3, "upper_mark_eV": -0.8}}, "shares_within_0.3_eV_of_the_valence_band_top_percent": {"S 3p": 78, "Pb 6s": 13, "Pb 6p": 5, "In 5p": 1, "the rest": 2}, "shares_within_0.3_eV_of_the_conduction_band_bottom_percent": {"In 5s": 35, "S 3p": 28, "Pb 6p": 20, "In 5p": 8, "Pb 6s": 1, "the rest": 8}, "shares_of_the_highest_filled_state_percent": {"S 3p": 78, "Pb 6s": 14, "Pb 6p": 5, "In 5p": 1, "the rest": 2}, "shares_of_the_lowest_empty_state_percent": {"In 5s": 35, "S 3p": 27, "Pb 6p": 15, "In 5p": 9, "Pb 6s": 2, "the rest": 12}}, "structure": {"cell": {"a": 27.788, "b": 3.878, "c": 15.84, "beta": 95.57}, "sites": [["Pb", "4i", 0.0491, 0, 0.4283], ["Pb", "4i", 0.0753, 0, 0.7053], ["Pb", "4i", 0.1361, 0, 0.2407], ["In", "4i", 0.1, 0, 0.9809], ["In", "4i", 0.2151, 0, 0.6913], ["In", "4i", 0.2639, 0, 0.108], ["In", "4i", 0.3122, 0, 0.5161], ["In", "4i", 0.4866, 0, 0.8721], ["S", "2a", 0, 0, 0], ["S", "4i", 0.0263, 0, 0.2351], ["S", "4i", 0.1509, 0, 0.5637], ["S", "4i", 0.1955, 0, 0.9751], ["S", "4i", 0.2361, 0, 0.4021], ["S", "4i", 0.2811, 0, 0.8128], ["S", "4i", 0.3271, 0, 0.2398], ["S", "4i", 0.3817, 0, 0.6336], ["S", "4i", 0.3981, 0, 0.905], ["S", "4i", 0.4215, 0, 0.126], ["S", "4i", 0.4657, 0, 0.4052]], "relaxed_in": "r²SCAN", "starting_structure": "a measured one from the Crystallography Open Database"}, "ground_state": {"method": "r²SCAN", "program": "our DFT code", "energy_above_hull_meV_per_atom": 2, "magnetic_order": "none"}, "notes_on_the_results": {"notes": ["Part of Pb 6p lies far down, among the s bands, which pull its lower mark down to −12.3 eV, and can pull its centre too, which comes out at −3.95 eV, so neither is given as a value.", "Part of In 5p lies far down, among the s bands, which pull its lower mark down to −13.0 eV, and can pull its centre too, which comes out at −6.22 eV, so neither is given as a value.", "The remaining notes are on the crystal's structure and ground state.", "Spin–orbit coupling narrows the gap in r²SCAN little, if at all. In our tests on such compounds of Pb, Bi or Po, that gap was typically 20 to 30% narrower than HSE06's, which may itself be too wide."]}, "run_times": {"this_property": ["Our DFT code, r²SCAN single point with density of states (37 atoms, 147 k-points, 900-point k-mesh for the density of states): 5.9 min on 16 vCPUs (AMD EPYC)."]}}